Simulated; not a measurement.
{"formula": "Sr3MoO6", "space_group": "P2_1/c", "property": "point defect", "of": {"defect": "C on O's site", "site_is_one_of": [["O", "4e", 0.1805, 0.0465, 0.2828], ["O", "4e", 0.2752, 0.6727, 0.0449], ["O", "4e", 0.3989, 0.2369, 0.0646]]}, "method": {"name": "r²SCAN supercell at one k-point, searched from several starting structures in PBEsol, corrected for its size, and set against HSE06's band edges", "program": "VASP 6.6.1, with our DFT code for the band edges and the permittivity, and pydefect 0.10.1 for the correction", "known_error": "Twenty-four acceptors' levels were 0.26 eV from measured ones on average, and mostly too deep; formation energies were 0.5 eV off for Schottky and Frenkel pairs, nearly all in halides, and a like calculation of neutral oxygen vacancies was 0.8 eV off."}, "notes": ["Charges from +2 to −2 were calculated, in a supercell of 80 atoms whose images lie 11.6 Å apart. There, at one mean-value k-point, away from Γ, VASP relaxed 17 defect structures with PBEsol, and then, with r²SCAN, the best at each charge that the defect held. A relaxation stops, often at its first step in the second functional, once it is predicted to gain under 4 meV more in the first or 8 meV in the second, and that gain is counted. One that runs out of steps may have up to 50 meV left. The size correction (after Kumagai and Oba) uses a static permittivity of 21 to 29 by axis.", "Only the nearest neighbours are listed, so longer bonds may be left out.", "The remaining notes are on the crystal's structure and ground state.", "The gap in r²SCAN is typically 20 to 30% too narrow, by our tests."], "caution": "Some of these results are doubtful; see the notes after them.", "structure": {"cell": {"a": 5.809, "b": 6.07, "c": 10.154, "beta": 124.84}, "sites": [["Sr", "2a", 0, 0, 0], ["Sr", "4e", 0.2598, 0.0532, 0.7453], ["Mo", "2d", 0.5, 0, 0.5], ["O", "4e", 0.1805, 0.0465, 0.2828], ["O", "4e", 0.2752, 0.6727, 0.0449], ["O", "4e", 0.3989, 0.2369, 0.0646]], "relaxed_in": "r²SCAN", "starting_structure": "a calculated one from the Alexandria database"}, "values": {"stable_charges": null, "transition_levels": null, "formation_energy_with_fermi_level_at_valence_band_top_eV": null, "formation_energy_with_fermi_level_in_mid_gap_eV": null}, "ground_state": {"method": "r²SCAN", "program": "our DFT code", "energy_above_hull_meV_per_atom": 13, "magnetic_order": "none"}, "notes_on_the_results": {"notes": ["The band edges are HSE06's, by our DFT code, 3.7 eV apart. Aligned by the mean electrostatic potential, HSE06's valence-band top lies 0.73 eV below r²SCAN's, and its conduction-band bottom 0.26 eV above r²SCAN's, whose gap is 2.70 eV with the supercell's settings. Unless it is said below, a deep level stays put while those edges move, so its depth changes by that edge's shift.", "The defect's levels aren't settled, since at a charge of +2 and 0 the whole cell rearranged. Started from the same rearrangement, the perfect supercell gains nothing that matters in PBEsol, so the rearrangement is the defect's own, and reaches too far for this cell.", "The study goes on without counting those runs of the defect, so none of the numbers below is settled. That leaves no calculated state at a charge of +2, though one there may be stable. It may lie far lower, so any formation energy below may be far too high, and any charge beyond those that were calculated is a guess. As the Fermi level rises through the gap, the defect's charge goes from +1 to 0, then −2. (+1/0) lies 2.89 eV above the valence-band top and 0.81 eV below the conduction-band bottom. (0/−2) lies 3.29 eV above the valence-band top and 0.40 eV below the conduction-band bottom. It takes more than one electron at once (negative U), and there the charge −1 lies 0.52 eV higher.", "At a charge of −2, it has 1 Mo at 1.76 Å and 2 Sr at 2.50 to 2.58 Å, where O had 1 Mo at 1.92 Å and 2 Sr at 2.42 to 2.50 Å. At a charge of 0, it has 1 O at 1.44 Å, 1 Mo at 1.87 Å and 1 Sr at 2.66 Å, where O had 1 Mo at 1.92 Å and 2 Sr at 2.42 to 2.50 Å (of which 1 Sr is now 2.76 Å away), and lies 0.9 Å off the site. At a charge of +1, with one unpaired electron and 82% of the atoms' spin on one C, one Mo and two O, it has 1 O at 1.35 Å and 1 Mo at 1.97 Å, where O had 1 Mo at 1.92 Å and 2 Sr at 2.42 to 2.50 Å (of which 2 Sr are now 2.78 to 2.86 Å away), and lies 1.0 Å off the site.", "Formation energy, not settled: 2.80 eV with the Fermi level in mid-gap (0.96 eV at the valence-band top and 3.04 eV at the conduction-band bottom), under the conditions of growth that favour the defect most, with chemical potentials, counted from the elements at 0 K, of 0.00 eV for C and −3.43 eV for O, in equilibrium with elemental C, solid SrO from the Materials Project and solid Sr₂MoO₄ from the Materials Project.", "At a charge of 0 the defect can capture a hole from the valence-band top, which frees 2.89 eV. Its luminescence isn't settled, since its levels aren't, so these numbers are only for information. The atoms then move, by 4.0 amu^½ Å in mass-weighted distance, and give 1.09 eV to phonons, so the emission peaks at 1.80 eV. Of that relaxation, 0.34 eV is the correction for the cell's size, mostly for the ions' polarisation beyond it. The motion and its forces are only those within the cell. By the forces that set off that motion, the phonons' mean energy is 70 meV, and so the Huang–Rhys factor is 16. That makes the band 0.65 eV wide at half its height in the cold, and 0.69 eV at 300 K. The two states' parabolas cross 0.75 eV up, which is the classical barrier to capture without light. Any error in HSE06's gap passes into these energies.", "At a charge of +2 and 0 at least one starting structure didn't settle, or rearranged the whole cell, and is left out. It didn't settle on every site, so a lower one may have been missed.", "These further numbers aren't settled. States at a charge of +2 and 0 aren't counted, since the whole cell rearranged. If they are counted, then by r²SCAN's own states, at +2, +1, 0, −1 and −2, (+2/0) lies 0.66 eV below the conduction-band bottom. The formation energy in mid-gap is then 0.66 eV, under the conditions of growth that favour the defect most.", "The remaining notes are on the crystal's structure and ground state.", "The crystal lies 13 meV per atom above another structure of this formula, one built by analogy with a form of Sr₃WO₆, in space group P1."]}, "run_times": {"this_property": ["Our DFT code, r²SCAN single point (20 atoms, 36 k-points): 10 s on 4 vCPUs (AMD EPYC).", "Our DFT code, HSE06 single point with band energies (20 atoms, 36 k-points, bands at 5 k-points): 2.2 min on 16 vCPUs (AMD EPYC).", "Our DFT code, r²SCAN single point with band energies (20 atoms, 64 k-points, bands at 4 k-points): 16 s on 4 vCPUs (AMD EPYC).", "Our DFT code, r²SCAN DFPT Γ-point phonons, permittivity and Born charges with their ground state (20 atoms, 60 k-points, further k-points of its own for the field's response): 72 s on 16 vCPUs (AMD EPYC).", "pydefect, finite-size charge corrections, 20 runs: 2 to 3 s each on 4 vCPUs (AMD EPYC), summing to 50 s.", "Its runs, timed or not, include those on the perfect crystal, and any on an element, but not those behind its hull of competing phases."]}}